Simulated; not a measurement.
{"series": "ZrO2 with 1 X on cation sites and 1 anion vacancy, in a cell of 32 formula units, as a (001) film at -3% strain", "what_changes": "the element X", "about": "These values are gathered from the members' own records, and the series may have further members that aren't given here. A pair of members is compared in the methods that have both. The methods disagree on it if two put it in opposite orders, each by more than any stated margin, and it's otherwise too close to tell if one is within that margin. Signs are counted likewise. A percentage is null where the mean size is within the margin. Agreement between methods doesn't show that they're right.", "quantities": [{"quantity": "the monoclinic (P2₁/c) phase's energy over that of the polar phase in the film's named orientation, in meV per formula unit", "methods_and_checks": ["DFT, from structures that the learned potential PET-MAD proposed. Each semilocal functional has its own relaxations, and any other method is a single point on those of r²SCAN+rVV10. A film is a bulk cell, strained from its own composition's stress-free polar phase. This phase takes its lowest orientation on that plane in r²SCAN+rVV10, while the polar one that it's set against isn't turned. The other methods mostly keep that orientation, which needn't be their lowest. The nearest checks against measurements follow, for r²SCAN+rVV10. The tetragonal phase's energy over the monoclinic's at 0 K, against the heats of that change in hot HfO2 and ZrO2: 28% too high on 2 values (mark 30%); the change is 98% off. This missed our marks. Whether the dopants with which one lab found a high remanent polarisation (Y, La, Sr, Ba, Nd, Sm and Er) favour polar over monoclinic HfO2, at 6.25%, more than those with a low one (Al, Ga, In, Mg, Co and Ni): 42 of 42 pairs go the right way. This met our marks. The order within either group wasn't tested. Which way HfO2's phases move with more Y, Sr, Ba, Mg or Ce, against experiment: 5 of 6 go the right way. This met our marks. The wrong one is Mg's."], "members": [{"member": "Sr", "r²SCAN+rVV10": -13.1, "r²SCAN": -27.6, "PBEsol": -26.9, "LDA": -12.7, "HSE06": -34.5}, {"member": "Mg", "r²SCAN+rVV10": -22.3, "r²SCAN": -38.2, "PBEsol": -37.3, "LDA": -22.7, "HSE06": -46.1}, {"member": "Ca", "r²SCAN+rVV10": -17.6, "r²SCAN": -32.6, "PBEsol": -32.0, "LDA": -17.5, "HSE06": -39.4}, {"member": "Ba", "r²SCAN+rVV10": -13.0, "r²SCAN": -26.9, "PBEsol": -26.5, "LDA": -12.8, "HSE06": -33.6}], "agreement": {"margin": 2.0, "all methods": {"on_each_member's_sign": {"agree": 4, "disagree": 0}, "on_each_pair's_order": {"agree": 5, "disagree": 0, "too_close_to_tell": 1}}, "r²SCAN against r²SCAN+rVV10": {"on_each_member's_sign": {"agree": 4, "disagree": 0}, "on_each_pair's_order": {"agree": 5, "disagree": 0, "too_close_to_tell": 1}, "mean_difference": -14.8, "mean_absolute_difference_as_percent_of_the_mean_size": 89.8, "mean_absolute_difference_in_changes_between_members_as_percent_of_their_mean_size": 20.1}, "PBEsol against r²SCAN+rVV10": {"on_each_member's_sign": {"agree": 4, "disagree": 0}, "on_each_pair's_order": {"agree": 5, "disagree": 0, "too_close_to_tell": 1}, "mean_difference": -14.2, "mean_absolute_difference_as_percent_of_the_mean_size": 85.9, "mean_absolute_difference_in_changes_between_members_as_percent_of_their_mean_size": 15.7}, "LDA against r²SCAN+rVV10": {"on_each_member's_sign": {"agree": 4, "disagree": 0}, "on_each_pair's_order": {"agree": 5, "disagree": 0, "too_close_to_tell": 1}, "mean_difference": 0.075, "mean_absolute_difference_as_percent_of_the_mean_size": 1.7, "mean_absolute_difference_in_changes_between_members_as_percent_of_their_mean_size": 7.7}, "HSE06 against r²SCAN+rVV10": {"on_each_member's_sign": {"agree": 4, "disagree": 0}, "on_each_pair's_order": {"agree": 5, "disagree": 0, "too_close_to_tell": 1}, "mean_difference": -21.9, "mean_absolute_difference_as_percent_of_the_mean_size": 132.7, "mean_absolute_difference_in_changes_between_members_as_percent_of_their_mean_size": 30.9}}}, {"quantity": "the tetragonal (P4₂/nmc) phase's energy over that of the polar phase in the film's named orientation, in meV per formula unit", "methods_and_checks": ["DFT, from structures that the learned potential PET-MAD proposed. Each semilocal functional has its own relaxations, and any other method is a single point on those of r²SCAN+rVV10. A film is a bulk cell, strained from its own composition's stress-free polar phase. This phase takes its lowest orientation on that plane in r²SCAN+rVV10, while the polar one that it's set against isn't turned. The other methods mostly keep that orientation, which needn't be their lowest. The nearest checks against measurements follow, for r²SCAN+rVV10. The tetragonal phase's energy over the monoclinic's at 0 K, against the heats of that change in hot HfO2 and ZrO2: 28% too high on 2 values (mark 30%); the change is 98% off. This missed our marks. Whether the dopants with which one lab found a high remanent polarisation (Y, La, Sr, Ba, Nd, Sm and Er) favour polar over monoclinic HfO2, at 6.25%, more than those with a low one (Al, Ga, In, Mg, Co and Ni): 42 of 42 pairs go the right way. This met our marks. The order within either group wasn't tested. Which way HfO2's phases move with more Y, Sr, Ba, Mg or Ce, against experiment: 5 of 6 go the right way. This met our marks. The wrong one is Mg's."], "members": [{"member": "Sr", "r²SCAN+rVV10": -9.0, "r²SCAN": -5.6, "PBEsol": -10.3, "LDA": -28.7, "HSE06": -6.7}, {"member": "Mg", "r²SCAN+rVV10": -19.8, "r²SCAN": -14.1, "PBEsol": -19.5, "LDA": -40.0, "HSE06": -14.2}, {"member": "Ca", "r²SCAN+rVV10": -19.8, "r²SCAN": -14.4, "PBEsol": -19.2, "LDA": -40.3, "HSE06": -14.0}, {"member": "Ba", "r²SCAN+rVV10": 6.3, "r²SCAN": 7.8, "PBEsol": 3.2, "LDA": -11.0, "HSE06": 5.1}], "agreement": {"margin": 2.0, "all methods": {"on_each_member's_sign": {"agree": 3, "disagree": 1}, "on_each_pair's_order": {"agree": 5, "disagree": 0, "too_close_to_tell": 1}}, "r²SCAN against r²SCAN+rVV10": {"on_each_member's_sign": {"agree": 4, "disagree": 0}, "on_each_pair's_order": {"agree": 5, "disagree": 0, "too_close_to_tell": 1}, "mean_difference": 4.0, "mean_absolute_difference_as_percent_of_the_mean_size": 29.1, "mean_absolute_difference_in_changes_between_members_as_percent_of_their_mean_size": 16.4}, "PBEsol against r²SCAN+rVV10": {"on_each_member's_sign": {"agree": 4, "disagree": 0}, "on_each_pair's_order": {"agree": 5, "disagree": 0, "too_close_to_tell": 1}, "mean_difference": -0.875, "mean_absolute_difference_as_percent_of_the_mean_size": 9.7, "mean_absolute_difference_in_changes_between_members_as_percent_of_their_mean_size": 14.3}, "LDA against r²SCAN+rVV10": {"on_each_member's_sign": {"agree": 3, "disagree": 1}, "on_each_pair's_order": {"agree": 5, "disagree": 0, "too_close_to_tell": 1}, "mean_difference": -19.4, "mean_absolute_difference_as_percent_of_the_mean_size": 141.5, "mean_absolute_difference_in_changes_between_members_as_percent_of_their_mean_size": 11.3}, "HSE06 against r²SCAN+rVV10": {"on_each_member's_sign": {"agree": 4, "disagree": 0}, "on_each_pair's_order": {"agree": 5, "disagree": 0, "too_close_to_tell": 1}, "mean_difference": 3.13, "mean_absolute_difference_as_percent_of_the_mean_size": 27.1, "mean_absolute_difference_in_changes_between_members_as_percent_of_their_mean_size": 27.3}}}, {"quantity": "the best-oriented polar phase's energy over that of the polar phase in the film's named orientation, in meV per formula unit", "methods_and_checks": ["DFT, from structures that the learned potential PET-MAD proposed. Each semilocal functional has its own relaxations, and any other method is a single point on those of r²SCAN+rVV10. A film is a bulk cell, strained from its own composition's stress-free polar phase. This phase takes its lowest orientation on that plane in r²SCAN+rVV10, while the polar one that it's set against isn't turned. The other methods mostly keep that orientation, which needn't be their lowest. The nearest checks against measurements follow, for r²SCAN+rVV10. The tetragonal phase's energy over the monoclinic's at 0 K, against the heats of that change in hot HfO2 and ZrO2: 28% too high on 2 values (mark 30%); the change is 98% off. This missed our marks. Whether the dopants with which one lab found a high remanent polarisation (Y, La, Sr, Ba, Nd, Sm and Er) favour polar over monoclinic HfO2, at 6.25%, more than those with a low one (Al, Ga, In, Mg, Co and Ni): 42 of 42 pairs go the right way. This met our marks. The order within either group wasn't tested. Which way HfO2's phases move with more Y, Sr, Ba, Mg or Ce, against experiment: 5 of 6 go the right way. This met our marks. The wrong one is Mg's."], "members": [{"member": "Sr", "r²SCAN+rVV10": -60.6, "r²SCAN": -58.3, "PBEsol": -57.9, "LDA": -61.0, "HSE06": -55.8}, {"member": "Mg", "r²SCAN+rVV10": -60.6, "r²SCAN": -58.1, "PBEsol": -57.6, "LDA": -61.0, "HSE06": -55.7}, {"member": "Ca", "r²SCAN+rVV10": -61.4, "r²SCAN": -59.1, "PBEsol": -58.2, "LDA": -61.5, "HSE06": -56.1}, {"member": "Ba", "r²SCAN+rVV10": -59.9, "r²SCAN": -57.2, "PBEsol": -57.3, "LDA": -60.6, "HSE06": -55.5}], "agreement": {"margin": 2.0, "all methods": {"on_each_member's_sign": {"agree": 4, "disagree": 0}, "on_each_pair's_order": {"agree": 0, "disagree": 0, "too_close_to_tell": 6}}, "r²SCAN against r²SCAN+rVV10": {"on_each_member's_sign": {"agree": 4, "disagree": 0}, "on_each_pair's_order": {"agree": 0, "disagree": 0, "too_close_to_tell": 6}, "mean_difference": 2.45, "mean_absolute_difference_as_percent_of_the_mean_size": 4.0, "mean_absolute_difference_in_changes_between_members_as_percent_of_their_mean_size": null}, "PBEsol against r²SCAN+rVV10": {"on_each_member's_sign": {"agree": 4, "disagree": 0}, "on_each_pair's_order": {"agree": 0, "disagree": 0, "too_close_to_tell": 6}, "mean_difference": 2.88, "mean_absolute_difference_as_percent_of_the_mean_size": 4.7, "mean_absolute_difference_in_changes_between_members_as_percent_of_their_mean_size": null}, "LDA against r²SCAN+rVV10": {"on_each_member's_sign": {"agree": 4, "disagree": 0}, "on_each_pair's_order": {"agree": 0, "disagree": 0, "too_close_to_tell": 6}, "mean_difference": -0.4, "mean_absolute_difference_as_percent_of_the_mean_size": 0.7, "mean_absolute_difference_in_changes_between_members_as_percent_of_their_mean_size": null}, "HSE06 against r²SCAN+rVV10": {"on_each_member's_sign": {"agree": 4, "disagree": 0}, "on_each_pair's_order": {"agree": 0, "disagree": 0, "too_close_to_tell": 6}, "mean_difference": 4.85, "mean_absolute_difference_as_percent_of_the_mean_size": 8.0, "mean_absolute_difference_in_changes_between_members_as_percent_of_their_mean_size": null}}}, {"quantity": "the polar phase's gap, in eV", "methods_and_checks": ["DFT, from structures that the learned potential PET-MAD proposed. Each semilocal functional has its own relaxations, and any other method is a single point on those of r²SCAN+rVV10. A film is a bulk cell, strained from its own composition's stress-free polar phase. The gap counts a defect's level. The nearest checks against measurements follow. The HSE06 gap, against a film of Hf0.5Zr0.5O2: 6% too high on 1 value (mark 10%). This met our marks."], "members": [{"member": "Sr", "r²SCAN+rVV10": 4.09, "r²SCAN": 4.12, "PBEsol": 3.61, "LDA": 3.59, "HSE06": 5.2}, {"member": "Mg", "r²SCAN+rVV10": 4.04, "r²SCAN": 4.1, "PBEsol": 3.6, "LDA": 3.59, "HSE06": 5.18}, {"member": "Ca", "r²SCAN+rVV10": 3.93, "r²SCAN": 4.0, "PBEsol": 3.52, "LDA": 3.5, "HSE06": 5.07}, {"member": "Ba", "r²SCAN+rVV10": 4.2, "r²SCAN": 4.22, "PBEsol": 3.67, "LDA": 3.67, "HSE06": 5.3}], "agreement": {"margin": 0.03, "all methods": {"on_each_member's_sign": {"agree": 4, "disagree": 0}, "on_each_pair's_order": {"agree": 5, "disagree": 0, "too_close_to_tell": 1}}, "r²SCAN against r²SCAN+rVV10": {"on_each_member's_sign": {"agree": 4, "disagree": 0}, "on_each_pair's_order": {"agree": 5, "disagree": 0, "too_close_to_tell": 1}, "mean_difference": 0.045, "mean_absolute_difference_as_percent_of_the_mean_size": 1.1, "mean_absolute_difference_in_changes_between_members_as_percent_of_their_mean_size": 20.9}, "PBEsol against r²SCAN+rVV10": {"on_each_member's_sign": {"agree": 4, "disagree": 0}, "on_each_pair's_order": {"agree": 5, "disagree": 0, "too_close_to_tell": 1}, "mean_difference": -0.465, "mean_absolute_difference_as_percent_of_the_mean_size": 11.4, "mean_absolute_difference_in_changes_between_members_as_percent_of_their_mean_size": 46.5}, "LDA against r²SCAN+rVV10": {"on_each_member's_sign": {"agree": 4, "disagree": 0}, "on_each_pair's_order": {"agree": 5, "disagree": 0, "too_close_to_tell": 1}, "mean_difference": -0.478, "mean_absolute_difference_as_percent_of_the_mean_size": 11.7, "mean_absolute_difference_in_changes_between_members_as_percent_of_their_mean_size": 40.7}, "HSE06 against r²SCAN+rVV10": {"on_each_member's_sign": {"agree": 4, "disagree": 0}, "on_each_pair's_order": {"agree": 5, "disagree": 0, "too_close_to_tell": 1}, "mean_difference": 1.12, "mean_absolute_difference_as_percent_of_the_mean_size": 27.6, "mean_absolute_difference_in_changes_between_members_as_percent_of_their_mean_size": 17.4}}}, {"quantity": "the barrier to uniform reversal by the tetragonal structure, in meV per formula unit", "methods_and_checks": ["DFT, from structures that the learned potential PET-MAD proposed. Each semilocal functional has its own relaxations, and any other method is a single point on those of r²SCAN+rVV10. A film is a bulk cell, strained from its own composition's stress-free polar phase. A barrier is its top over the starting state, so it leaves out the larger climb from any lower structure on the way. Barriers have no measured values. The nearest checks against measurements follow, for r²SCAN+rVV10. The steepest slope of a uniform reversal's energy against its polarisation, on the route where it's least, against the coercive fields along c of (111) HfO2 films with Ce, Y or Zr: 7.7 times as large on 5 values (mark 50%). This missed our marks. Films switch by nuclei and moving walls."], "members": [{"member": "Sr", "note": "Its own record lists a doubt. In LDA, the reversed state of the route by the tetragonal structure relaxed to a structure nearer to the tetragonal phase.", "r²SCAN+rVV10": 43.0, "r²SCAN": 42.5, "PBEsol": 37.6, "HSE06": 36.9}, {"member": "Mg", "r²SCAN+rVV10": 36.2, "r²SCAN": 36.0, "PBEsol": 32.4, "LDA": 26.2, "HSE06": 32.4}, {"member": "Ca", "r²SCAN+rVV10": 37.8, "r²SCAN": 37.4, "PBEsol": 34.3, "LDA": 27.7, "HSE06": 33.8}, {"member": "Ba", "note": "No value, as the reversed state distorted past our own limits for counting it as that phase, or changed its variant."}], "agreement": {"margin": 2.0, "all methods": {"on_each_member's_sign": {"agree": 3, "disagree": 0}, "on_each_pair's_order": {"agree": 2, "disagree": 0, "too_close_to_tell": 1}}, "r²SCAN against r²SCAN+rVV10": {"on_each_member's_sign": {"agree": 3, "disagree": 0}, "on_each_pair's_order": {"agree": 2, "disagree": 0, "too_close_to_tell": 1}, "mean_difference": -0.367, "mean_absolute_difference_as_percent_of_the_mean_size": 0.9, "mean_absolute_difference_in_changes_between_members_as_percent_of_their_mean_size": 4.4}, "PBEsol against r²SCAN+rVV10": {"on_each_member's_sign": {"agree": 3, "disagree": 0}, "on_each_pair's_order": {"agree": 2, "disagree": 0, "too_close_to_tell": 1}, "mean_difference": -4.23, "mean_absolute_difference_as_percent_of_the_mean_size": 10.9, "mean_absolute_difference_in_changes_between_members_as_percent_of_their_mean_size": 27.9}, "HSE06 against r²SCAN+rVV10": {"on_each_member's_sign": {"agree": 3, "disagree": 0}, "on_each_pair's_order": {"agree": 2, "disagree": 0, "too_close_to_tell": 1}, "mean_difference": -4.63, "mean_absolute_difference_as_percent_of_the_mean_size": 11.9, "mean_absolute_difference_in_changes_between_members_as_percent_of_their_mean_size": 33.8}, "LDA against r²SCAN+rVV10": {"on_each_member's_sign": {"agree": 2, "disagree": 0}, "on_each_pair's_order": {"agree": 0, "disagree": 0, "too_close_to_tell": 1}, "mean_difference": -10.1, "mean_absolute_difference_as_percent_of_the_mean_size": 27.2, "mean_absolute_difference_in_changes_between_members_as_percent_of_their_mean_size": null}}}, {"quantity": "the barrier to uniform reversal across the cation planes, in meV per formula unit", "methods_and_checks": ["DFT, from structures that the learned potential PET-MAD proposed. Each semilocal functional has its own relaxations, and any other method is a single point on those of r²SCAN+rVV10. A film is a bulk cell, strained from its own composition's stress-free polar phase. A barrier is its top over the starting state, so it leaves out the larger climb from any lower structure on the way. Barriers have no measured values. The nearest checks against measurements follow, for r²SCAN+rVV10. The steepest slope of a uniform reversal's energy against its polarisation, on the route where it's least, against the coercive fields along c of (111) HfO2 films with Ce, Y or Zr: 7.7 times as large on 5 values (mark 50%). This missed our marks. Films switch by nuclei and moving walls."], "members": [{"member": "Sr", "r²SCAN+rVV10": 98.1, "r²SCAN": 105.9, "PBEsol": 99.2, "LDA": 101.5, "HSE06": 120.7}, {"member": "Mg", "note": "Its own record lists a doubt. In PBEsol the band across the cation planes settled on another way than in r²SCAN+rVV10, so its top (88.8 meV per formula unit) isn't counted as this route's barrier. In LDA the band across the cation planes settled on another way than in r²SCAN+rVV10, so its top (88.3 meV per formula unit) isn't counted as this route's barrier.", "r²SCAN+rVV10": 89.1, "r²SCAN": 98.5, "HSE06": 111.3}, {"member": "Ca", "r²SCAN+rVV10": 101.9, "r²SCAN": 110.0, "PBEsol": 104.4, "LDA": 107.7, "HSE06": 126.7}, {"member": "Ba", "r²SCAN+rVV10": 92.9, "r²SCAN": 100.3, "PBEsol": 94.5, "LDA": 96.7, "HSE06": 113.9}], "agreement": {"margin": 2.0, "all methods": {"on_each_member's_sign": {"agree": 4, "disagree": 0}, "on_each_pair's_order": {"agree": 5, "disagree": 0, "too_close_to_tell": 1}}, "r²SCAN against r²SCAN+rVV10": {"on_each_member's_sign": {"agree": 4, "disagree": 0}, "on_each_pair's_order": {"agree": 5, "disagree": 0, "too_close_to_tell": 1}, "mean_difference": 8.18, "mean_absolute_difference_as_percent_of_the_mean_size": 8.6, "mean_absolute_difference_in_changes_between_members_as_percent_of_their_mean_size": 14.4}, "HSE06 against r²SCAN+rVV10": {"on_each_member's_sign": {"agree": 4, "disagree": 0}, "on_each_pair's_order": {"agree": 6, "disagree": 0}, "mean_difference": 22.7, "mean_absolute_difference_as_percent_of_the_mean_size": 23.7, "mean_absolute_difference_in_changes_between_members_as_percent_of_their_mean_size": 27.1}, "PBEsol against r²SCAN+rVV10": {"on_each_member's_sign": {"agree": 3, "disagree": 0}, "on_each_pair's_order": {"agree": 3, "disagree": 0}, "mean_difference": 1.73, "mean_absolute_difference_as_percent_of_the_mean_size": 1.8, "mean_absolute_difference_in_changes_between_members_as_percent_of_their_mean_size": 15.6}, "LDA against r²SCAN+rVV10": {"on_each_member's_sign": {"agree": 3, "disagree": 0}, "on_each_pair's_order": {"agree": 3, "disagree": 0}, "mean_difference": 4.33, "mean_absolute_difference_as_percent_of_the_mean_size": 4.4, "mean_absolute_difference_in_changes_between_members_as_percent_of_their_mean_size": 26.7}}}, {"quantity": "the barrier on the lowest free path found, in meV per formula unit", "methods_and_checks": ["DFT, from structures that the learned potential PET-MAD proposed. Each semilocal functional has its own relaxations, and any other method is a single point on those of r²SCAN+rVV10. A film is a bulk cell, strained from its own composition's stress-free polar phase. A barrier is its top over the starting state, so it leaves out the larger climb from any lower structure on the way. On a free path the rows of atoms needn't reverse in step, so its barrier depends on the cell's size. The main method is r²SCAN+rVV10. The other methods have only the saddle that is highest in the main one. Barriers have no measured values. The nearest checks against measurements follow, for r²SCAN+rVV10. The steepest slope of a uniform reversal's energy against its polarisation, on the route where it's least, against the coercive fields along c of (111) HfO2 films with Ce, Y or Zr: 7.7 times as large on 5 values (mark 50%). This missed our marks. Films switch by nuclei and moving walls."], "members": [{"member": "Sr", "note": "Its own record lists a doubt. In PET-MAD the free path passes through a structure 35 meV per formula unit below both polar states. The barrier that is given counts from the start, and the climb out of that structure is larger.", "r²SCAN+rVV10": 21.2, "r²SCAN": 21.6, "PBEsol": 20.5, "LDA": 23.1, "HSE06": 24.4}, {"member": "Mg", "note": "Its own record lists a doubt. In PET-MAD the free path passes through a structure 35 meV per formula unit below both polar states. The barrier that is given counts from the start, and the climb out of that structure is larger.", "r²SCAN+rVV10": 22.9, "r²SCAN": 23.4, "PBEsol": 22.7, "LDA": 25.4, "HSE06": 26.8}, {"member": "Ca", "note": "Its own record lists a doubt. In PET-MAD the free path passes through a structure 35 meV per formula unit below both polar states. The barrier that is given counts from the start, and the climb out of that structure is larger.", "r²SCAN+rVV10": 21.3, "r²SCAN": 20.6, "PBEsol": 19.4, "LDA": 24.5, "HSE06": 23.6}, {"member": "Ba", "note": "Not every route had a reversed state to search towards. Its own record lists a doubt. In PET-MAD the free path passes through a structure 35 meV per formula unit below both polar states. The barrier that is given counts from the start, and the climb out of that structure is larger.", "r²SCAN+rVV10": 21.2, "r²SCAN": 22.2, "PBEsol": 21.5, "LDA": 23.6, "HSE06": 25.7}], "agreement": {"margin": 2.0, "all methods": {"on_each_member's_sign": {"agree": 4, "disagree": 0}, "on_each_pair's_order": {"agree": 0, "disagree": 0, "too_close_to_tell": 6}}, "r²SCAN against r²SCAN+rVV10": {"on_each_member's_sign": {"agree": 4, "disagree": 0}, "on_each_pair's_order": {"agree": 0, "disagree": 0, "too_close_to_tell": 6}, "mean_difference": 0.3, "mean_absolute_difference_as_percent_of_the_mean_size": 3.0, "mean_absolute_difference_in_changes_between_members_as_percent_of_their_mean_size": null}, "PBEsol against r²SCAN+rVV10": {"on_each_member's_sign": {"agree": 4, "disagree": 0}, "on_each_pair's_order": {"agree": 0, "disagree": 0, "too_close_to_tell": 6}, "mean_difference": -0.625, "mean_absolute_difference_as_percent_of_the_mean_size": 3.6, "mean_absolute_difference_in_changes_between_members_as_percent_of_their_mean_size": null}, "LDA against r²SCAN+rVV10": {"on_each_member's_sign": {"agree": 4, "disagree": 0}, "on_each_pair's_order": {"agree": 0, "disagree": 0, "too_close_to_tell": 6}, "mean_difference": 2.5, "mean_absolute_difference_as_percent_of_the_mean_size": 11.5, "mean_absolute_difference_in_changes_between_members_as_percent_of_their_mean_size": null}, "HSE06 against r²SCAN+rVV10": {"on_each_member's_sign": {"agree": 4, "disagree": 0}, "on_each_pair's_order": {"agree": 0, "disagree": 0, "too_close_to_tell": 6}, "mean_difference": 3.48, "mean_absolute_difference_as_percent_of_the_mean_size": 16.1, "mean_absolute_difference_in_changes_between_members_as_percent_of_their_mean_size": null}}}, {"quantity": "the polarisation that reverses by the tetragonal structure, in μC/cm²", "methods_and_checks": ["DFT, from structures that the learned potential PET-MAD proposed. Each semilocal functional has its own relaxations, and any other method is a single point on those of r²SCAN+rVV10. A film is a bulk cell, strained from its own composition's stress-free polar phase. The nearest checks against measurements follow, for r²SCAN+rVV10. The polarisation by the tetragonal route, against spontaneous ones inferred from Y-doped HfO2 films: 12% off on 3 values (mark 20%). This met our marks. That polarisation, against √3 times the remanent one of (111) HfO2 films with Ce, Y or Zr: 2.1 times as large on 5 values (mark 20%); the changes are 46% off; 2 of 2 go the right way. This missed our marks. A remanent value counts only the part of a film that is polar and switches."], "members": [{"member": "Sr", "note": "Its own record lists a doubt. In LDA, the reversed state of the route by the tetragonal structure relaxed to a structure nearer to the tetragonal phase.", "r²SCAN+rVV10": 55.5, "r²SCAN": 54.6, "PBEsol": 55.5}, {"member": "Mg", "r²SCAN+rVV10": 58.9, "r²SCAN": 57.7, "PBEsol": 59.1, "LDA": 59.1}, {"member": "Ca", "r²SCAN+rVV10": 57.6, "r²SCAN": 56.6, "PBEsol": 57.9, "LDA": 57.6}, {"member": "Ba", "note": "No value, as the reversed state distorted past our own limits for counting it as that phase, or changed its variant."}], "agreement": {"margin": 0.3, "all methods": {"on_each_member's_sign": {"agree": 3, "disagree": 0}, "on_each_pair's_order": {"agree": 3, "disagree": 0}}, "r²SCAN against r²SCAN+rVV10": {"on_each_member's_sign": {"agree": 3, "disagree": 0}, "on_each_pair's_order": {"agree": 3, "disagree": 0}, "mean_difference": -1.03, "mean_absolute_difference_as_percent_of_the_mean_size": 1.8, "mean_absolute_difference_in_changes_between_members_as_percent_of_their_mean_size": 8.8}, "PBEsol against r²SCAN+rVV10": {"on_each_member's_sign": {"agree": 3, "disagree": 0}, "on_each_pair's_order": {"agree": 3, "disagree": 0}, "mean_difference": 0.167, "mean_absolute_difference_as_percent_of_the_mean_size": 0.3, "mean_absolute_difference_in_changes_between_members_as_percent_of_their_mean_size": 8.8}, "LDA against r²SCAN+rVV10": {"on_each_member's_sign": {"agree": 2, "disagree": 0}, "on_each_pair's_order": {"agree": 1, "disagree": 0}, "mean_difference": 0.1, "mean_absolute_difference_as_percent_of_the_mean_size": 0.2, "mean_absolute_difference_in_changes_between_members_as_percent_of_their_mean_size": 15.4}}}, {"quantity": "the polarisation that reverses across the cation planes, in μC/cm²", "methods_and_checks": ["DFT, from structures that the learned potential PET-MAD proposed. Each semilocal functional has its own relaxations, and any other method is a single point on those of r²SCAN+rVV10. A film is a bulk cell, strained from its own composition's stress-free polar phase. The nearest checks against measurements follow, for r²SCAN+rVV10. The polarisation by the tetragonal route, against spontaneous ones inferred from Y-doped HfO2 films: 12% off on 3 values (mark 20%). This met our marks. That polarisation, against √3 times the remanent one of (111) HfO2 films with Ce, Y or Zr: 2.1 times as large on 5 values (mark 20%); the changes are 46% off; 2 of 2 go the right way. This missed our marks. A remanent value counts only the part of a film that is polar and switches."], "members": [{"member": "Sr", "r²SCAN+rVV10": 61.5, "r²SCAN": 62.4, "PBEsol": 62.3, "LDA": 63.8}, {"member": "Mg", "r²SCAN+rVV10": 63.1, "r²SCAN": 63.6, "PBEsol": 63.6, "LDA": 65.4}, {"member": "Ca", "r²SCAN+rVV10": 63.2, "r²SCAN": 63.7, "PBEsol": 63.6, "LDA": 65.5}, {"member": "Ba", "r²SCAN+rVV10": 59.7, "r²SCAN": 60.7, "PBEsol": 60.6, "LDA": 61.9}], "agreement": {"margin": 0.3, "all methods": {"on_each_member's_sign": {"agree": 4, "disagree": 0}, "on_each_pair's_order": {"agree": 5, "disagree": 0, "too_close_to_tell": 1}}, "r²SCAN against r²SCAN+rVV10": {"on_each_member's_sign": {"agree": 4, "disagree": 0}, "on_each_pair's_order": {"agree": 5, "disagree": 0, "too_close_to_tell": 1}, "mean_difference": 0.725, "mean_absolute_difference_as_percent_of_the_mean_size": 1.2, "mean_absolute_difference_in_changes_between_members_as_percent_of_their_mean_size": 15.7}, "PBEsol against r²SCAN+rVV10": {"on_each_member's_sign": {"agree": 4, "disagree": 0}, "on_each_pair's_order": {"agree": 5, "disagree": 0, "too_close_to_tell": 1}, "mean_difference": 0.65, "mean_absolute_difference_as_percent_of_the_mean_size": 1.1, "mean_absolute_difference_in_changes_between_members_as_percent_of_their_mean_size": 14.9}, "LDA against r²SCAN+rVV10": {"on_each_member's_sign": {"agree": 4, "disagree": 0}, "on_each_pair's_order": {"agree": 5, "disagree": 0, "too_close_to_tell": 1}, "mean_difference": 2.27, "mean_absolute_difference_as_percent_of_the_mean_size": 3.7, "mean_absolute_difference_in_changes_between_members_as_percent_of_their_mean_size": 2.5}}}]}